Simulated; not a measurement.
{"formula": "PuS2I2", "space_group": "C2/m", "property": "magnetic ordering temperature, exchange couplings and magnons", "method": {"name": "r²SCAN+rVV10 fit to collinear orders' energies, with a classical Monte Carlo", "program": "The DFT code and UppASD 6.0.2", "known_error": "Our tests had too few crystals with such spins to give its error."}, "notes": ["These values belong to the calculated collinear order, which may well not be the real one, and another order would have others.", "The couplings are from the energies of collinear orders, with the relaxed crystal held. 11 runs were made, in cells of up to 20 atoms. The k-meshes have 30 to 63 points.", "The Curie–Weiss temperature is much rougher than an ordering temperature, and can have the wrong sign where couplings compete.", "With the same couplings, quantum spins S would have mean-field and Curie–Weiss temperatures (S + 1)/S times as large as these classical ones.", "The remaining notes are on the crystal's structure and ground state.", "A partly filled 5f shell has several states in r²SCAN, and a calculation can end in one that is up to 0.1 eV per atom above the lowest, with another gap and another ranking of the magnetic orders.", "r²SCAN puts the filled 5f levels of plutonium too high and the empty ones too low, so the real gap may be much wider than r²SCAN's, as it was by 1.5 to 2 eV in our tests of three dioxides.", "r²SCAN+rVV10 can choose the wrong magnetic order, or give one to a crystal that really has none."], "caution": "Some of these results are doubtful; see the notes after them.", "structure": {"cell": {"a": 7.628, "b": 12.81, "c": 7.48, "beta": 110.29}, "sites": [["Pu", "4g", 0, 0.1444, 0], ["S", "4i", 0.1087, 0, 0.2897], ["S", "4i", 0.2837, 0, 0.1358], ["I", "8j", 0.2472, 0.1842, 0.7482]], "relaxed_in": "r²SCAN+rVV10", "starting_structure": "a calculated one from the Alexandria database"}, "values": {"neel_temperature_K": null}, "ground_state": {"method": "r²SCAN+rVV10", "program": "dft", "energy_above_hull_meV_per_atom": 0, "magnetic_order": "antiferromagnetic", "kind_of_order_is_decided_in_this_method": false}, "notes_on_the_results": {"notes": ["The fit is too poor for any of the figures below to be given as a value. Such a misfit comes from couplings of more than two spins, from orbitals that are filled differently in different orders, or from longer couplings than could be fitted.", "They are fitted to E = −Σ J e·e over pairs of unit vectors, so a positive J favours parallel spins. There are 4 couplings, out to 7.5 Å, which take in those of longer bonds. Of the couplings, 3 are too small to tell from none, and taken as none. The fit misses the energies by 72 meV per spin, where those energies span 280 meV per spin. The spins are Pu 4.0 μB, by the orders' net moments. Spin–orbit coupling is left out, and the functional describes the f moments of Pu badly, so what follows may be far from the truth.", "The chief couplings in meV, each with the first atom's number of such neighbours: Pu–Pu +41.9 (2 at 4.68 Å).", "All of one atom's couplings add up to: Pu +83.7 meV.", "In the model this order is stable against every small turn, so no spiral, canting or other order lies lower.", "In a classical Monte Carlo (UppASD) it orders at 8.9 K, against 324 K in mean field. Its couplings of over a twentieth of the strongest join the spins only into chains. The Monte Carlo's figure then rests on what little holds the order together, and on the shape of the sample that was simulated, so it isn't given as a value. Whether and where the real crystal orders would also depend on quantum fluctuations and on the anisotropy, which is left out. The Curie–Weiss temperature is +324 K for these classical spins.", "Magnons, by UppASD's linear spin-wave theory without anisotropy: their band is 84 meV wide, and a softer mode lies below the long waves, so no speed is given for them.", "The remaining notes are on the crystal's structure and ground state.", "The ground state's moments on plutonium are the spins alone, without the orbital moments that spin–orbit coupling brings. The real moments on plutonium, and their order, may be quite different, or they may vanish.", "The magnetic order is undecided, since the lowest states are too close to rank with confidence.", "The gap depends on the order: in r²SCAN+rVV10 and on the same k-points, another state, with a net moment of 4.0 μB per formula unit, has a gap that is 0.06 eV narrower."]}, "run_times": {"this_property": ["r²SCAN+rVV10 single point, 11 runs (spin-polarised): from 52 s (10 atoms, 63 k-points) to 18 min (20 atoms, 32 k-points) on 16 vCPUs, summing to 36 min.", "UppASD, classical Heisenberg Monte Carlo temperature scan with the model's ground state and spin waves (4 spins and 4 couplings per cell, supercells of some thousands of spins): 24 s on 16 vCPUs (AMD EPYC).", "Together these used 9.6 vCPU-hours."]}}